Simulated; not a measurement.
{"material": "Fm-3m YSb(100) on I4/mmm Pt₂Si(100)", "family": "joints between two conductors", "design": {"substrate": "Pt2Si", "film": "YSb", "fit": 1}, "method": "One abrupt interface between two stoichiometric slabs in vacuum, at 0 K, with the film strained to the substrate. Indices are on the axes of each space group's standard setting. Each crystal was relaxed beforehand in r²SCAN+rVV10 in VASP. The learned potential PET-MAD ranked its faces and endings, and with D3 chose the arrangement, and but for magnetic metals and some other magnets set the film's thinning and inner displacements and each slab's far face, which DFT holds as they are. r²SCAN+rVV10 in our DFT code (PAW, 480 eV, dipole correction) relaxed up to 6 Å on each side of the interface, and the same atoms of each slab alone, for up to three pairs of endings. The values are those of the pair with the highest work of separation less the cost of its two cuts, which is the potential's less what the bare slabs gain in DFT.", "check_against_measurements": {"summary": "The works were compared with published values for 30 pairs. The 6 pairs of solid elements, whose values rest on estimated surface energies, were 0.27 J/m² off (root mean square), but the 24 of a metal on a carbide, nitride or boride, mostly measured as liquid drops and then raised by 28% (the median by which the solid metals' calculated surface energies exceed their liquids' measured surface tensions), were 1.3 J/m² too high on average, and their differences hardly beat predicting none (1.15 against 1.26 J/m²). The work functions of 41 faces, nearly all of elements, were 0.31 eV off, and 0.11 eV too low on average. Works between other compounds, and the distance, are unchecked. About a fifth of the library was added after this comparison: most of its magnets, ordered alloys and semimetals, every crystal of over 24 atoms, and those with Pr, Nd or a noble gas.", "properties": {"work of separation": {"bar": "missed, with an error in a change of 1.18 J/m², against a bar of 0.45 and 1.44 for predicting no change", "least_change_taken_as_resolved": "1.45 J/m²"}, "contact potential": {"bar": "missed, with an error in a change of 0.41 eV, against a bar of 0.30 and 0.82 for predicting no change", "least_change_taken_as_resolved": "0.45 eV"}}}, "warnings": ["Nothing tests whether the two crystals would react, or whether this interface could be grown. Other faces, endings or oxygen contents can give very different values."], "caution": "Some of these results are doubtful; see the notes after them.", "substrate": {"formula": "Pt2Si", "space_group": "I4/mmm", "lattice_lengths_A": [3.938, 3.938, 5.954], "face": "(100)", "cells_in_the_ending": 1, "outer_planes_before_relaxing": "Pt₂Si, Pt₂Si at 2.0 Å", "bare_work_function_eV": 5.32}, "film": {"formula": "YSb", "space_group": "Fm-3m", "lattice_lengths_A": [6.192, 6.192, 6.192], "face": "(100)", "cells_in_the_ending": 1, "outer_planes_before_relaxing": "YSb, YSb at 3.1 Å", "note": "The lattice lengths are the unstrained crystal's, and the bare levels the strained film's.", "bare_work_function_eV": 4.08}, "fit": "6 cells of YSb(100) on 5 of Pt₂Si(100), with [01-3] along [02-1], in 117.2 Å² and 138 atoms; the film is strained by +1.4% and +0.5% in the plane and +0.0% along its normal", "values": {"work_of_separation_J_per_m2": 1.93, "shortest_distance_across_A": 2.71, "contact_potential_eV": -1.24}, "standard_errors": {}, "definitions": {"work_of_separation_J_per_m2": "The energy to part the interface into two relaxed slabs, with the film still strained.", "shortest_distance_across_A": "The shortest distance between an atom of the substrate and one of the film.", "contact_potential_eV": "The film's work function less the substrate's, on the bare faces that join."}, "search": ["the learned potential PET-MAD, with D3's dispersion, relaxed 32 placings, and has a work of separation of 2.03 J/m² for this one", "Pt₂Si ends, before relaxing and in one cell of its face, in Pt₂Si, Pt₂Si at 2.0 Å", "YSb ends, before relaxing and in one cell of its face, in YSb, YSb at 3.1 Å"], "other_endings": [], "bonding": "shortest distance across 2.71 Å (Sb–Pt, the film's atom first); contacts within 1.17 times their covalent radii and 0.7 Å of both atoms' shortest: Sb–Pt 6.8 per nm² at 2.71–2.88 Å, Y–Pt 6.8 per nm² at 2.75–3.14 Å, Y–Si 4.3 per nm² at 2.87–3.34 Å, Sb–Si 0.9 per nm² at 2.92 Å", "structure": {"cell_A": [[-7.876, 5.954, 0.0], [-3.938, -11.909, 0.0], [0.0, 0.0, 35.84]], "symbols": "Pt Pt Si Pt Pt Si Pt Pt Si Pt Pt Si Pt Pt Si Pt Pt Si Pt Pt Si Pt Pt Si Pt Pt Si Pt Pt Si Pt Pt Si Pt Pt Si Pt Pt Si Pt Pt Si Pt Pt Si Pt Pt Si Pt Pt Si Pt Pt Si Pt Pt Si Pt Pt Si Pt Pt Si Pt Pt Si Pt Pt Si Pt Pt Si Pt Pt Si Pt Pt Si Pt Pt Si Pt Pt Si Pt Pt Si Pt Pt Si Y Sb Y Sb Y Sb Y Sb Y Sb Y Sb Y Sb Y Sb Y Sb Y Sb Y Sb Y Sb Y Sb Y Sb Y Sb Y Sb Y Sb Y Sb Y Sb Y Sb Y Sb Y Sb Y Sb Y Sb", "substrate_atoms": 90, "positions_from_the_learned_potential_A": [[-7.88, -4.38, 7.16], [-7.88, -1.58, 7.17], [-5.91, -2.98, 7.09], [-5.91, -1.47, 9.11], [-5.91, -4.48, 9.1], [-7.88, -5.95, 8.98], [-7.88, -4.47, 11.04], [-7.88, -1.48, 11.04], [-5.91, -2.98, 11.04], [-5.91, -1.5, 12.98], [-5.89, -4.48, 13.02], [-7.87, -5.97, 12.99], [-7.92, -4.5, 14.91], [-7.85, -1.61, 14.92], [-5.89, -3.01, 15.06], [-5.99, -1.47, 17.03], [-5.89, -4.72, 16.74], [-7.91, -5.99, 16.9], [-7.88, 1.57, 7.16], [-7.88, 4.38, 7.17], [-5.91, 2.98, 7.09], [-9.85, -7.43, 9.11], [-5.91, 1.47, 9.1], [-7.88, 0.0, 8.98], [-7.88, 1.48, 11.04], [-7.88, 4.47, 11.04], [-5.91, 2.98, 11.04], [-9.83, -7.44, 12.99], [-5.91, 1.5, 13.01], [-7.88, 0.0, 13.02], [-7.9, 1.61, 14.91], [-7.83, 4.49, 14.91], [-5.91, 3.0, 15.03], [-9.86, -7.39, 17.03], [-5.93, 1.54, 17.03], [-7.88, -0.0, 16.63], [-3.94, -4.38, 7.16], [-3.94, -1.58, 7.17], [-1.97, -2.98, 7.09], [-1.97, -1.47, 9.11], [-1.97, -4.48, 9.1], [-3.94, -5.95, 8.98], [-3.94, -4.47, 11.04], [-3.94, -1.48, 11.04], [-1.97, -2.98, 11.04], [-1.98, -1.48, 13.02], [-1.96, -4.45, 12.98], [-3.92, -5.96, 13.01], [-3.86, -4.45, 14.94], [-4.01, -1.5, 14.94], [-1.98, -2.94, 15.06], [-1.99, -1.23, 16.74], [-1.88, -4.49, 17.02], [-3.83, -5.96, 16.89], [-3.94, 1.57, 7.16], [-7.88, -7.53, 7.17], [-5.91, -8.93, 7.09], [-5.91, -7.43, 9.11], [-1.97, 1.47, 9.1], [-3.94, 0.0, 8.98], [-3.94, 1.48, 11.04], [-7.88, -7.43, 11.04], [-5.91, -8.93, 11.04], [-5.9, -7.46, 13.03], [-5.91, -10.4, 13.03], [-3.95, 0.01, 13.01], [-3.95, 1.52, 14.99], [-7.88, -7.46, 14.98], [-5.91, -8.93, 15.1], [-5.84, -7.48, 17.06], [-2.04, 1.53, 17.06], [-4.04, 0.01, 16.89], [-3.94, -10.34, 7.16], [-3.94, -7.53, 7.17], [-9.85, -2.98, 7.09], [-9.85, -1.47, 9.11], [-9.85, -4.48, 9.1], [-3.94, -11.91, 8.98], [-3.94, -10.43, 11.04], [-3.94, -7.43, 11.04], [-9.84, -2.98, 11.04], [-9.85, -1.5, 13.01], [-9.86, -4.47, 12.98], [-3.95, -11.89, 12.99], [-3.93, -10.41, 14.98], [-3.93, -7.48, 14.99], [-9.84, -3.0, 15.02], [-9.82, -1.54, 17.03], [-9.83, -4.51, 17.03], [-11.78, -5.92, 16.9], [-4.93, -10.91, 28.51], [-9.85, -5.95, 28.75], [-9.85, -5.95, 25.6], [-4.93, -10.91, 25.53], [-4.95, -10.89, 22.51], [-9.85, -5.95, 22.6], [-9.85, -5.96, 19.63], [-4.95, -10.98, 19.51], [-2.96, -4.96, 28.51], [-7.88, 0.01, 28.75], [-7.88, 0.01, 25.6], [-2.96, -4.96, 25.53], [-2.95, -4.94, 22.49], [-7.88, 0.01, 22.51], [-7.88, -0.0, 19.47], [-2.98, -4.97, 19.47], [-4.93, -0.99, 28.51], [-1.97, -1.98, 28.75], [-1.97, -1.98, 25.6], [-4.93, -0.99, 25.53], [-4.92, -0.99, 22.49], [-1.95, -1.98, 22.5], [-1.96, -2.07, 19.37], [-4.9, -0.98, 19.47], [-6.9, 2.98, 28.51], [-3.94, 1.99, 28.75], [-3.94, 1.99, 25.6], [-6.89, 2.98, 25.53], [-6.87, 2.97, 22.4], [-3.95, 1.99, 22.48], [-3.92, 2.11, 19.31], [-6.85, 3.0, 19.23], [-6.9, -6.94, 28.51], [-3.94, -7.93, 28.75], [-3.94, -7.93, 25.6], [-6.89, -6.94, 25.53], [-6.86, -6.95, 22.51], [-3.93, -7.92, 22.48], [-3.96, -8.06, 19.32], [-6.87, -6.88, 19.51], [-8.87, -2.97, 28.51], [-5.91, -3.96, 28.75], [-5.91, -3.96, 25.6], [-8.86, -2.97, 25.53], [-8.89, -2.96, 22.41], [-5.93, -3.95, 22.5], [-5.92, -3.88, 19.36], [-8.91, -3.0, 19.23]], "relaxed_positions_A": [[-7.88, -4.38, 7.16], [-7.88, -1.58, 7.17], [-5.91, -2.98, 7.09], [-5.91, -1.47, 9.11], [-5.91, -4.48, 9.1], [-7.88, -5.95, 8.98], [-7.88, -4.47, 11.04], [-7.88, -1.48, 11.04], [-5.91, -2.98, 11.04], [-5.92, -1.49, 12.99], [-5.88, -4.45, 13.03], [-7.85, -5.96, 12.99], [-7.9, -4.51, 14.93], [-7.86, -1.6, 14.93], [-5.88, -3.01, 15.08], [-5.99, -1.42, 17.03], [-5.88, -4.77, 16.73], [-7.9, -6.0, 16.95], [-7.88, 1.57, 7.16], [-7.88, 4.38, 7.17], [-5.91, 2.98, 7.09], [-9.85, -7.43, 9.11], [-5.91, 1.47, 9.1], [-7.88, 0.0, 8.98], [-7.88, 1.48, 11.04], [-7.88, 4.47, 11.04], [-5.91, 2.98, 11.04], [-9.82, -7.43, 13.0], [-5.91, 1.52, 13.03], [-7.88, 0.0, 13.02], [-7.9, 1.61, 14.93], [-7.85, 4.51, 14.93], [-5.9, 3.02, 15.05], [-9.88, -7.37, 17.03], [-5.94, 1.59, 17.05], [-7.88, 0.0, 16.64], [-3.94, -4.38, 7.16], [-3.94, -1.58, 7.17], [-1.97, -2.98, 7.09], [-1.97, -1.47, 9.11], [-1.97, -4.48, 9.1], [-3.94, -5.95, 8.98], [-3.94, -4.47, 11.04], [-3.94, -1.48, 11.04], [-1.97, -2.98, 11.04], [-1.99, -1.5, 13.03], [-1.96, -4.46, 12.99], [-3.92, -5.96, 13.01], [-3.85, -4.47, 14.95], [-4.02, -1.48, 14.95], [-1.99, -2.94, 15.08], [-1.99, -1.19, 16.73], [-1.88, -4.53, 17.03], [-3.82, -5.99, 16.91], [-3.94, 1.57, 7.16], [-7.88, -7.53, 7.17], [-5.91, -8.93, 7.09], [-5.91, -7.43, 9.11], [-1.97, 1.47, 9.1], [-3.94, 0.0, 8.98], [-3.94, 1.48, 11.04], [-7.88, -7.43, 11.04], [-5.91, -8.93, 11.04], [-5.89, -7.46, 13.04], [-5.92, -10.4, 13.04], [-3.96, 0.01, 13.01], [-3.95, 1.53, 15.01], [-7.87, -7.44, 15.0], [-5.91, -8.93, 15.09], [-5.83, -7.5, 17.09], [-2.05, 1.55, 17.09], [-4.06, 0.04, 16.92], [-3.94, -10.34, 7.16], [-3.94, -7.53, 7.17], [-9.85, -2.98, 7.09], [-9.85, -1.47, 9.11], [-9.85, -4.48, 9.1], [-3.94, -11.91, 8.98], [-3.94, -10.43, 11.04], [-3.94, -7.43, 11.04], [-9.84, -2.98, 11.04], [-9.85, -1.52, 13.03], [-9.87, -4.48, 13.0], [-3.96, -11.9, 12.99], [-3.94, -10.42, 15.0], [-3.93, -7.49, 15.01], [-9.85, -3.02, 15.05], [-9.82, -1.59, 17.05], [-9.81, -4.54, 17.03], [-11.79, -5.9, 16.94], [-4.93, -10.91, 28.57], [-9.85, -5.95, 28.81], [-9.85, -5.95, 25.66], [-4.92, -10.91, 25.59], [-4.95, -10.91, 22.57], [-9.85, -5.95, 22.63], [-9.85, -5.95, 19.65], [-4.93, -10.9, 19.54], [-2.96, -4.96, 28.57], [-7.88, 0.0, 28.81], [-7.88, 0.0, 25.66], [-2.96, -4.96, 25.59], [-2.95, -4.96, 22.54], [-7.88, 0.0, 22.56], [-7.88, 0.0, 19.51], [-2.95, -4.9, 19.49], [-4.93, -0.99, 28.57], [-1.97, -1.98, 28.81], [-1.97, -1.98, 25.66], [-4.92, -0.99, 25.59], [-4.93, -0.99, 22.54], [-1.96, -1.99, 22.52], [-1.93, -1.99, 19.36], [-4.93, -1.04, 19.49], [-6.9, 2.98, 28.57], [-3.94, 1.99, 28.81], [-3.94, 1.99, 25.66], [-6.89, 2.98, 25.59], [-6.88, 2.97, 22.48], [-3.94, 1.98, 22.55], [-3.93, 2.02, 19.42], [-6.83, 2.99, 19.28], [-6.9, -6.94, 28.57], [-3.94, -7.94, 28.81], [-3.94, -7.94, 25.66], [-6.89, -6.94, 25.59], [-6.86, -6.94, 22.57], [-3.93, -7.93, 22.55], [-3.95, -7.97, 19.42], [-6.88, -6.96, 19.54], [-8.86, -2.97, 28.57], [-5.91, -3.97, 28.81], [-5.91, -3.97, 25.66], [-8.86, -2.97, 25.59], [-8.88, -2.96, 22.48], [-5.92, -3.96, 22.52], [-5.94, -3.96, 19.36], [-8.92, -2.98, 19.28]], "largest_force_eV_per_A": 0.015}, "notes_on_the_results": {"warnings": ["YSb has few states at its Fermi level, which its faces, strain or doping can therefore move, and it's calculated without spin–orbit coupling."]}, "run_times": ["structure search with the learned potential PET-MAD and D3 (138 atoms): 239 s on 16 vCPUs (AMD EPYC).", "r²SCAN+rVV10 relaxation of a slab in our DFT code, 3 runs (48 to 138 atoms): 35 to 299 s each on 16 vCPUs (AMD EPYC).", "r²SCAN+rVV10 single point of a slab in our DFT code (138 atoms): 321 s on 60 vCPUs (AMD EPYC).", "r²SCAN+rVV10 single point of a slab in our DFT code, 2 runs (48 to 90 atoms): 79 to 226 s each on 16 vCPUs (AMD EPYC, Intel Xeon)."]}